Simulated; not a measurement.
{"formula": "AgCuPO4", "space_group": "I-4", "property": "Bader charges", "method": {"name": "r²SCAN+U (U = 3 eV on Cu), with Bader's analysis of the density", "program": "our DFT code", "known_error": "In our tests on over 100 crystals, our DFT code's and VASP's mean charges of an element differed by 0.01 e in the median, and by about 0.3 e at most, in perchlorates, where our DFT code's match a calculation with all the electrons."}, "notes": ["A Bader charge is not an oxidation state: in a salt it's usually smaller, and in an alloy it also counts how the atoms share the space.", "Our own script averages the atoms' charges, and gives any maximum of the density on a bond between two like atoms of a non-metal or metalloid to those atoms.", "The remaining notes are on the crystal's structure and ground state.", "In our tests on ten oxides and oxychlorides of divalent Cu, the gap in r²SCAN with a U missed measured ones by 0.4 eV on average, and was from 1.0 too narrow to 0.4 too wide.", "r²SCAN+U can choose the wrong magnetic order, or give one to a crystal that really has none.", "Where Cu is beyond divalent, the gap and the moments can be false: r²SCAN with a U gave both to LaCuO₃, whose films are paramagnetic metals (Wang et al., arXiv:2504.07369, 2025)."], "caution": "The crystal's structure or ground state is in some doubt; see the notes after the results.", "values": {"mean_charges_e": {"Ag": 0.72, "Cu": 1.26, "P": 3.86, "O": -1.46}, "mean_basin_volumes_Å3": {"Ag": 18.6, "Cu": 10.7, "P": 2.8, "O": 14.3}}, "structure": {"cell": {"a": 5.514, "c": 5.956}, "sites": [["Ag", "2a", 0, 0, 0], ["Cu", "2b", 0, 0, 0.5], ["P", "2c", 0, 0.5, 0.25], ["O", "8g", 0.131, 0.3085, 0.3958]], "relaxed_in": "r²SCAN+U (U = 3 eV on Cu)", "starting_structure": "a calculated one from the Alexandria database"}, "ground_state": {"method": "r²SCAN+U", "program": "our DFT code", "energy_above_hull_meV_per_atom": 36, "magnetic_order": "antiferromagnetic"}, "notes_on_the_results": {"notes": ["The remaining notes are on the crystal's structure and ground state.", "Another structure of this formula, a measured one (COD 4332531) in space group P2_1/c, lies 31 meV per atom below the crystal."]}, "run_times": {"this_property": ["Our DFT code, r²SCAN+U single point with Bader charges (28 atoms, 128 k-points, spin-polarised): 44 s on 16 vCPUs (AMD EPYC)."]}}